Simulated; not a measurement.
{"formula": "LaGaGe", "space_group": "I4_1md", "property": "relaxed structure and formation energy", "method": {"name": "r²SCAN", "program": "dft", "known_error": "On alloys and other crystals with few anions or none in our tests, it missed measured formation enthalpies by 0.05 eV per atom and volumes by 1.5% on average. Its competing phases and elements may have used any of our builds. Put on one zero, their energies agreed within 0.13 meV per atom in nine of ten, but about one magnetic run in fifty ended in another state."}, "notes": ["A learned potential took the relaxation's first steps, and DFT finished it. No distortion of lower symmetry was looked for, except any that an order of spins or orbitals brings, so the crystal may be unstable against one.", "The hull is built from a list of measured and predicted phases of these elements, in the same method. Most of those were relaxed by a learned potential and then loosely by DFT, which in a few left the potential's cell as it was.", "The states at the Fermi level are averaged over about 0.1 eV.", "The formation energy is relative to double hcp La, α-Ga and diamond Ge."], "values": {"formation_energy_eV_per_atom": -0.85, "energy_above_hull_meV_per_atom": 10, "cohesive_energy_eV_per_atom": 4.4, "band_gap_eV": 0.0, "states_at_fermi_level_per_eV_per_atom": 0.31, "unenhanced_sommerfeld_coefficient_mJ_per_K2_per_mol_of_atoms": 0.73, "density_g_per_cm3": 6.65, "volume_Å3_per_atom": 23.4, "magnetic_order": "none", "dimensions_of_bonding": 3, "is_polar": true, "nearest_neighbours_Å": {"Ga–Ge": 2.43, "La–Ge": 3.25}, "neighbours": {"La": "6 Ge (2 at 3.25 and 4 at 3.35 Å) and 6 Ga (2 at 3.27 and 4 at 3.34 Å)", "Ga": "3 Ge (1 at 2.43 and 2 at 2.50 Å) and 6 La (2 at 3.27 and 4 at 3.34 Å)", "Ge": "3 Ga (1 at 2.43 and 2 at 2.50 Å) and 6 La (2 at 3.25 and 4 at 3.35 Å)"}, "lowest_mixture_of_other_formulas": [{"formula": "La3Ga4Ge2", "space_group": "C2/m", "share_of_atoms": 0.75, "formation_energy_eV_per_atom": -0.855, "structure_is_from": "Alexandria"}, {"formula": "La6Ge11", "space_group": "P2_1/c", "share_of_atoms": 0.236, "formation_energy_eV_per_atom": -0.808, "structure_is_from": "the Materials Project"}, {"formula": "Ge", "share_of_atoms": 0.014}], "energy_above_that_mixture_meV_per_atom": -18}, "structure": {"cell": {"a": 4.403, "c": 14.486}, "sites": [["La", "4a", 0, 0, 0], ["Ga", "4a", 0, 0, 0.4171], ["Ge", "4a", 0, 0, 0.5851]], "relaxed_in": "r²SCAN", "before_relaxation": {"source": "a calculated one, made by putting other elements into a structure from the Materials Project or the Crystallography Open Database and relaxing it with the learned potential PET-OMat", "space_group": "I4_1md", "cell": {"a": 4.386, "c": 14.778}, "sites": [["La", "4a", 0, 0, 0], ["Ga", "4a", 0, 0, 0.4169], ["Ge", "4a", 0, 0, 0.584]]}}, "notes_on_the_results": {"notes": ["The crystal lies 10 meV per atom above another structure of this formula, one from Alexandria in space group P3m1. That structure has a formation energy of −0.860 eV per atom and 23.8 Å³ per atom, and is listed with 3 atoms in its primitive cell. On its own mesh of k-points, that structure's gap is zero in r²SCAN.", "The relaxed crystal is itself among the listed phases, one built by analogy with a form of CeGaGe.", "No lower state came from starting with parallel spins."]}, "run_times": {"relaxation_and_ground_state": ["The learned potential PET-MAD, first guess at the structure, which DFT may not use (6 atoms): 12 s on 4 vCPUs (AMD EPYC).", "r²SCAN single point, 5 runs (6 atoms): from 5 s (243 k-points, light settings) to 20 s (243 k-points, spin-polarised, light settings) on 4 vCPUs, summing to 46 s.", "r²SCAN relaxation (6 atoms, 288 k-points, 5 steps): 18 s on 4 vCPUs (Intel Xeon).", "r²SCAN single point with band energies, 4 runs (6 atoms, 400 k-points): from 13 s (bands at 30 k-points) to 49 s (bands at 547 k-points) on 4 vCPUs, summing to 1.7 min.", "Together these used 12 vCPU-minutes."]}}